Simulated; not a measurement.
{"formula": "KSn2Br6", "space_group": "C2/m", "property": "one free layer's structure and bands, and the energy to peel it off the crystal", "method": {"name": "r²SCAN+rVV10", "program": "dft", "known_error": "In our tests its exfoliation energies lay within the wide scatter of measurements for three crystals and 35% under the one measurement for a fourth, and of gapless layers only graphene has been compared, whose work function it put 0.3 eV too low."}, "notes": ["The layer's values leave out spin–orbit coupling.", "The layer was relaxed with about 14 Å of vacuum between its images, keeping its symmetry, and wasn't tested for distortions or unstable vibrations. Its cell is converged to about 0.3% by its stress, with any steps made between relaxations in fixed cells.", "The space group and the ground state are the bulk crystal's, as are the sizes of the errors in the later notes, though their warnings about the method hold for the layer too."], "caution": "Some of these results are doubtful; see the notes after them.", "values": {"exfoliation_energy_meV_per_Å2": 18.0, "exfoliation_energy_meV_per_atom": 73, "layer_band_gap_eV": 0.0, "layer_states_at_fermi_level_per_eV_per_atom": 0.12, "layer_work_function_eV": 5.6, "layer_magnetic_order": "none", "layer_thickness_between_outermost_nuclei_Å": 6.22, "layer_strain_when_freed_percent": {"least": -0.4, "greatest": 0.4}, "layer_spacing_in_the_crystal_Å": 8.81, "shortest_contact_between_layers_Å": 3.25}, "structure": {"free_layer": {"layer_group_in_its_standard_setting": "c2/m11", "cell": {"a": 5.43, "b": 7.234, "gamma": 112.05}, "columns": ["element", "x", "y", "height_Å"], "atoms": [["K", 0.0, 0.0, 0.0], ["Sn", 0.6784, 0.3569, -2.7], ["Sn", 0.3216, 0.6431, 2.7], ["Br", 0.1437, 0.2873, -3.111], ["Br", 0.8692, 0.7385, -2.829], ["Br", 0.648, 0.296, -0.137], ["Br", 0.352, 0.704, 0.137], ["Br", 0.1308, 0.2615, 2.829], ["Br", 0.8563, 0.7127, 3.111]], "relaxed_in": "r²SCAN+rVV10"}, "bulk_crystal": {"cell": {"a": 13.352, "b": 5.453, "c": 10.257, "beta": 120.79}, "sites": [["K", "2a", 0, 0, 0], ["Sn", "4i", 0.1949, 0, 0.6696], ["Br", "4i", 0.0065, 0, 0.6878], ["Br", "4i", 0.2917, 0, 0.3712], ["Br", "4i", 0.3413, 0, 0.9644]], "relaxed_in": "r²SCAN+rVV10", "starting_structure": "a calculated one from the Alexandria database"}}, "ground_state": {"method": "r²SCAN+rVV10", "program": "dft", "energy_above_hull_meV_per_atom": 87, "magnetic_order": "none"}, "notes_on_the_results": {"notes": ["The shortest contact between the crystal's layers is Sn–Br, which may be partly a chemical bond, unlike those in the van der Waals crystals of our tests.", "The remaining notes are on the crystal's structure and ground state.", "The crystal's relaxation moved far from the starting structure.", "In our runs, under 1% of the halogen-rich crystals that began from a measured structure were metals without moments. So the real crystal may distort, split its valences or take moments, and have a gap, though HSE06 seldom opened one in such a metal's own structure."]}, "run_times": {"this_property": ["r²SCAN+rVV10 single point, 12 runs (9 atoms): from 13 s (100 k-points, cell with vacuum) to 98 s (800 k-points) on 16 vCPUs, summing to 8.9 min.", "r²SCAN+rVV10 relaxation in a fixed cell, 4 runs (9 atoms, 100 k-points, cell with vacuum): from 15 s to 35 s (both of those: 6 steps) on 16 vCPUs (Intel Xeon), summing to 1.7 min.", "r²SCAN+rVV10 single point with band energies (9 atoms, 100 k-points, bands at 105 k-points, cell with vacuum): 36 s on 16 vCPUs (Intel Xeon).", "Together these used 3.0 vCPU-hours."]}}